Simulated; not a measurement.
{"formula": "Cs3KTl2F9", "space_group": "P-3m1", "property": "relaxed structure and formation energy", "method": {"name": "r²SCAN", "program": "our DFT code", "known_error": "On oxides and halides in our tests, it missed measured formation enthalpies by 0.07 eV per atom and volumes by 1% on average. Its competing phases and elements may have used any of our builds. Put on one zero, their energies agreed within 0.13 meV per atom in nine of ten, but about one magnetic run in fifty ended in another state."}, "notes": ["A learned potential took the relaxation's first steps, and DFT finished it. No distortion of lower symmetry was looked for, except any that an order of spins or orbitals brings, so the crystal may be unstable against one.", "The values with spin–orbit coupling rest on a further run, with no atom moved. All the others leave it out. In our tests on six compounds, our DFT code and VASP differed by 0.01 eV per atom on average in the coupling's effect on the formation energy.", "The hull is built from a list of measured and predicted phases of these elements, in the same method. Most of those were relaxed by a learned potential and then loosely by DFT, which in a few left the potential's cell as it was.", "Without spin–orbit coupling, which lowers free atoms of Tl, Pb, Bi and Po, the cohesive energy is too high.", "The states at the Fermi level are averaged over about 0.1 eV.", "A label such as Cs1 counts that element's sites, in the structure's order.", "The formation energy is relative to bcc Cs, bcc K, hcp Tl and F₂ molecules.", "Our list of phases has no other structure of this formula, so none was compared."], "caution": "Some of these results are doubtful; see the notes after them.", "values": {"formation_energy_eV_per_atom": -2.547, "energy_above_hull_meV_per_atom": 60, "cohesive_energy_eV_per_atom": 3.55, "band_gap_eV": 0.0, "states_at_fermi_level_per_eV_per_atom": 0.12, "unenhanced_sommerfeld_coefficient_mJ_per_K2_per_mol_of_atoms": 0.28, "density_g_per_cm3": 5.45, "volume_Å3_per_atom": 20.68, "magnetic_order": "none", "formation_energy_with_spin_orbit_eV_per_atom": -2.529, "band_gap_with_spin_orbit_eV": 0.0, "states_at_fermi_level_with_spin_orbit_per_eV_per_atom": 0.12, "dimensions_of_bonding": 3, "is_polar": false, "nearest_neighbours_Å": {"Tl–F": 2.21, "K–F": 2.53, "Cs–F": 3.27}, "neighbours": {"Cs1": "12 F (6 at 3.28 and 6 at 3.32 Å) [CsF₁₂ cuboctahedron]", "Cs2": "12 F (3 at 3.27, 6 at 3.33 and 3 at 3.42 Å) [CsF₁₂ cuboctahedron]", "K": "6 F at 2.53 Å [KF₆ octahedron]", "Tl": "6 F (3 at 2.21 and 3 at 2.30 Å) [TlF₆ octahedron]", "F1": "2 Tl at 2.30 Å (180° apart) and 4 Cs (2 at 3.32 and 2 at 3.42 Å)", "F2": "1 Tl at 2.21 Å, 1 K at 2.53 Å and 4 Cs (1 at 3.27, 1 at 3.28 and 2 at 3.33 Å)"}, "lowest_mixture_of_other_formulas": [{"formula": "Cs2KTlF6", "space_group": "Fm-3m", "share_of_atoms": 0.667, "formation_energy_eV_per_atom": -2.687, "structure_is_from": "the Materials Project"}, {"formula": "CsTlF3", "space_group": "R-3", "share_of_atoms": 0.333, "formation_energy_eV_per_atom": -2.446, "structure_is_from": "OQMD"}], "energy_above_that_mixture_meV_per_atom": 60}, "structure": {"cell": {"a": 6.632, "c": 8.143}, "sites": [["Cs", "1a", 0, 0, 0], ["Cs", "2d", "1/3", "2/3", 0.3487], ["K", "1b", 0, 0, 0.5], ["Tl", "2d", "1/3", "2/3", 0.8427], ["F", "3e", 0.5, 0, 0], ["F", "6i", 0.1775, 0.8225, 0.6842]], "relaxed_in": "r²SCAN", "before_relaxation": {"source": "a calculated one from the Alexandria database", "space_group": "P-3m1", "cell": {"a": 6.748, "c": 8.284}, "sites": [["Cs", "1a", 0, 0, 0], ["Cs", "2d", "1/3", "2/3", 0.3477], ["K", "1b", 0, 0, 0.5], ["Tl", "2d", "1/3", "2/3", 0.8418], ["F", "3e", 0.5, 0, 0], ["F", "6i", 0.1775, 0.8225, 0.6845]]}}, "notes_on_the_results": {"notes": ["Through its 6 F, Tl shares corners with 3 Tl (Tl–F–Tl 180°). That count leaves out Cs and K.", "No moments survive from a start with parallel spins.", "Its Fermi level lies about 1.0 eV above a gap of about 2.6 eV, with 1 electron between them for every 15 atoms.", "In our runs, under 1% of the halogen-rich crystals that began from a measured structure were metals without moments. So the real crystal may distort, split its valences or take moments, and have a gap, though HSE06 seldom opened one in such a metal's own structure."]}, "run_times": {"relaxation_and_ground_state": ["The learned potential PET-MAD, first guess at the structure, which DFT may not use (15 atoms): 16 s on 4 vCPUs (Intel Xeon).", "Our DFT code, r²SCAN single point, 4 runs (15 atoms): from 11 s (72 k-points, light settings) to 24 s (288 k-points) on 4 vCPUs (Intel Xeon), summing to 71 s.", "Our DFT code, r²SCAN relaxation (15 atoms, 144 k-points, 5 steps): 13 s on 16 vCPUs (Intel Xeon).", "Our DFT code, r²SCAN single point with band energies (15 atoms, 144 k-points, bands at 104 k-points): 6 s on 16 vCPUs (AMD EPYC).", "Our DFT code, r²SCAN single point with density of states (15 atoms, 72 k-points, 576-point k-mesh for the density of states): 12 s on 16 vCPUs (Intel Xeon).", "Our DFT code, r²SCAN+SOC single point with density of states (15 atoms, 72 k-points, 576-point k-mesh for the density of states): 79 s on 16 vCPUs (Intel Xeon).", "Together these used 35 vCPU-minutes."]}}